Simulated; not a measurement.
{"formula": "Li2Mn3Cl8", "space_group": "Cmce", "property": "altermagnetism and spin splitting", "method": {"name": "r²SCAN+U (U = 1.7 eV on Mn)", "program": "dft", "known_error": "Its classing of a given order agreed with a second analysis for all 137 antiferromagnets in our tests, and r²SCAN overstated the largest splitting by 40% in the one metal that we set against photoemission (Yang et al., arXiv:2405.12575)."}, "notes": ["These values belong to the calculated collinear order, which may well not be the real one, and another order would have others.", "The remaining notes are on the crystal's structure and ground state.", "In our tests on five chlorides and bromides, the gap in r²SCAN with a U was up to 1.5 eV too narrow.", "r²SCAN+U can choose the wrong magnetic order, or give one to a crystal that really has none."], "caution": "The crystal's structure or ground state is in some doubt; see the notes after the results.", "values": {"is_altermagnet": true, "largest_spin_moment_within_a_sphere_μB": 4.5, "wave_type": "d", "mean_splitting_in_the_top_1_eV_of_filled_states_eV": 0.01, "mean_splitting_in_the_bottom_1_eV_of_empty_states_eV": 0.003, "largest_splitting_in_those_filled_states_eV": 0.086, "is_clearly_below_other_sorts_of_order": false, "best_other_order_less_best_altermagnet_meV_per_magnetic_atom": -0.2}, "structure": {"cell": {"a": 7.526, "b": 14.692, "c": 10.526}, "sites": [["Li", "8f", 0, 0.1269, 0.3895], ["Mn", "4a", 0, 0, 0], ["Mn", "8e", 0.25, 0.3637, 0.25], ["Cl", "8f", 0, 0.0073, 0.7544], ["Cl", "8f", 0, 0.2483, 0.744], ["Cl", "16g", 0.2383, 0.121, 0.9873]], "relaxed_in": "r²SCAN+U (U = 1.7 eV on Mn)", "starting_structure": "a calculated one from the Alexandria database"}, "ground_state": {"method": "r²SCAN+U", "program": "dft", "energy_above_hull_meV_per_atom": 14, "magnetic_order": "antiferromagnetic", "kind_of_order_is_decided_in_this_method": false}, "notes_on_the_results": {"notes": ["In the calculated order, spins are opposed in all of the Mn2–Mn2 pairs at 3.76 Å and in half of the Mn1–Mn2 pairs at 3.80 Å. An element's sites are numbered as they come in the structure. The real crystal's pattern can be another.", "It is an altermagnet, of d-wave type. No translation or inversion takes one spin's atoms to the other's, but a glide reflection does. So the two spins' bands are split, with a sign that changes across two surfaces through Γ. Of the orders that were searched, the best that isn't an altermagnet lies within 0.5 meV per Mn of it, which is too close to rank. The two oppose about the same shares of the near pairs of spins, so a list of orders by those shares may show them as one. An order that alternates from cell to cell is no altermagnet. For each of the 5 distinct ways to double the cell, the one that is most like this order was also run, with no atom moved from this order's own relaxed structure. The lowest of those, which alternates across the (010) planes, lies within 0.5 meV per Mn of it, which is too close to rank. The energy that is given for the best other order counts the lowest of the doubled cells too.", "The splittings leave out spin–orbit coupling, and are between each band and the same band of the other spin at its k-point. A mean splitting is over a mesh of 251 k-points that is skewed to keep off the planes where symmetry allows no splitting. The largest splitting found in the top 1 eV of the filled states is 0.086 eV, between −0.32 and −0.23 eV from the valence top, at a point near k = (0.18, 0.49, 0.28). Bands are paired in order of energy, which understates a splitting where they cross. Here k is in the reciprocal axes of the conventional cell.", "The remaining notes are on the crystal's structure and ground state.", "The magnetic order is undecided, since the lowest states are too close to rank with confidence.", "The gap depends on the order: in r²SCAN+U and on the same k-points, another state, with a net moment of 5.0 μB per formula unit, has a gap that is 0.10 eV narrower."]}, "run_times": {"this_property": ["r²SCAN+U single point with band energies (26 atoms, 72 k-points, bands at 125 k-points, spin-polarised): 3.4 min on 16 vCPUs (Intel Xeon).", "r²SCAN+U single point, 6 runs (spin-polarised): from 41 s (26 atoms, 48 k-points) to 92 s (52 atoms, 24 k-points) on 16 vCPUs (Intel Xeon), summing to 6.2 min.", "Together these used 2.6 vCPU-hours."]}}